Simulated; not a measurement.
{"formula": "DyNi2B2C", "space_group": "I4/mmm", "property": "phonon-limited electrical resistivity", "method": {"name": "Harmonic phonons and their coupling to the electrons by linear response in r²SCAN, without spin–orbit coupling, and then the Boltzmann equation, whose result our own script scales to the converged plasma energy", "program": "our DFT code", "known_error": "In our tests it gave 0.35 to 1.6 times the measured resistivities of 37 compounds, and typically 0.85 times, but no crystal in those tests has 4f moments."}, "notes": ["The mesh of phonons stands for a supercell 14 Å wide. The electrons' smearing of 0.4 eV, with which the phonons were calculated, can hide a weak charge-density wave. For the sums over the Fermi surface, the phonons and their coupling were interpolated onto a much denser mesh.", "The resistivity that is given without an axis is the inverse of the conductivity's mean over directions, the mean free path is a mean too, and the plasma energy a root mean square.", "In our tests on 20 superconductors, λ in r²SCAN was typically 1.5 times the value inferred from experiment.", "The remaining notes are on the crystal's structure and ground state.", "Dy is calculated as trivalent, with its 4f electrons held in the core, so their moment and levels are left out. Its PAW file is pslibrary's, regenerated with an added f projector that was set by agreement with VASP."], "caution": "Some of these results are doubtful; see the notes after them.", "structure": {"cell": {"a": 3.52, "c": 10.36}, "sites": [["Dy", "2a", 0, 0, 0], ["Ni", "4d", 0, 0.5, 0.25], ["B", "4e", 0, 0, 0.356], ["C", "2b", 0, 0, 0.5]], "relaxed_in": "r²SCAN", "starting_structure": "a calculated one from the Materials Project"}, "values": {"resistivity_300K_microohm_cm": 32, "resistivity_by_axis_300K_microohm_cm": {"a": 29, "c": 42}, "resistivity_rise_300K_percent_per_K": 0.41, "resistivity_77K_microohm_cm": 4.0, "resistivity_of_8nm_wire_along_best_of_three_axes_300K_microohm_cm": 39, "current_weighted_mean_free_path_300K_nm": 3.7, "drude_lifetime_300K_fs": 6.6, "electronic_thermal_conductivity_by_wiedemann_franz_300K_W_per_m_K": 23, "plasma_energy_eV": 4.8, "plasma_energy_by_axis_eV": {"a": 5.0, "c": 4.4}, "root_mean_square_fermi_speed_1e6_m_per_s": 0.4, "states_of_both_spins_at_fermi_level_per_eV_per_atom": 0.6, "electron_phonon_coupling_lambda": 0.71, "transport_electron_phonon_coupling": 0.81, "phonon_energy_below_which_half_of_the_transport_coupling_lies_meV": 20, "phonon_energy_below_which_half_of_the_resistivity_at_77K_lies_meV": 14}, "measured": ["The measured resistivity is 41.6 μΩ cm, in the basal plane, at 295 K, on a single crystal (Bhatnagar et al., Physical Review B, 1997).", "A measured resistivity includes scattering by defects, and in a magnet by spins."], "ground_state": {"method": "r²SCAN", "program": "our DFT code", "energy_above_hull_meV_per_atom": 0, "magnetic_order_without_4f_moments": "none"}, "notes_on_the_results": {"notes": ["The density of states is averaged over much less than 0.1 eV, and a mean over that range differs from it.", "In μΩ cm, the resistivity is 1207 times the transport coupling, λ_tr, over the square of the plasma energy in eV, times 0.86 for how fully 300 K excites the phonons, and times 0.88 for the rest: the current favours the states that scatter least, and the bands change within kT of the Fermi level. The rise with temperature and the value at 77 K are by Ziman's formula, which at 77 K lay 10 to 80% above the full Boltzmann equation in our tests.", "The wire is a square one along a, the best of three directions at right angles, whose walls scatter every electron diffusely. Wires in other directions may differ: in our two tests on cubic metals, they gave up to 7% more in NiAl, and about twice as much in ReO₃.", "The mean free path isn't scaled to the converged plasma energy, and its convergence with the mesh for the Fermi surface wasn't checked. With an eighth of the points on the mesh for the Fermi surface, the resistivity comes out within 1%, and changes by up to 2% along single directions, and the wire's differs by 1%. The full mesh's density of states is within 3% of the converged one. The phonons' own mesh wasn't refined. At q = (0.5, 0, 0.5) in the reciprocal axes of the cell that is given, where a distortion would double the primitive cell, the phonons are merely interpolated, so an instability there could be missed.", "The Fermi level lies on a narrow peak, where the density of states is 39% above its mean over about 0.2 eV either way. The smeared phonons don't feel that peak, and scattering would wash it out, so λ may be too high. The 4f moments of Dy, which would scatter the carriers too, are left out."]}, "run_times": {"this_property": ["Our DFT code, r²SCAN single point, 2 runs (6 atoms): 6 s (147 k-points) and 13 s (1,600 k-points) on 4 vCPUs (Intel Xeon).", "Our DFT code, r²SCAN relaxation (6 atoms, 576 k-points, 4 steps): 12 s on 4 vCPUs (Intel Xeon).", "Our DFT code, r²SCAN DFPT electron–phonon coupling with its ground state, Boltzmann resistivity and Eliashberg equations (6 atoms, 256 k-points, 32-point q-mesh, 6,912-point fine k- and q-mesh): 20 min on 16 vCPUs (AMD EPYC).", "Together these used 5.5 vCPU-hours."]}}